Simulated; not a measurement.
{"subject": "A step of wet etching: the Si–N bond of Si(NH₂)₃–NHCH₃, attacked in water by HF with H₃O⁺, with 3 further water molecules", "context": "The cluster is a free molecule that stands for one site of SiCN, with no lattice to hold it. The etchant is met in acidified HF. Clusters and etchants are crossed systematically, so this needn't be a workable etch, and one step's rate isn't a film's etch rate.", "cluster_smiles": "C[NH:2][Si:1](N)(N)N", "etchant_smiles": "[FH:3].[OH3+]", "numbered_atoms": "1 is the centre, 2 leaves it, and 3 or an atom like it attacks. Protons on N, O, S and halogens are free to move, so the names are of the starting forms.", "total_charge": 1, "method": {"search": "A learned potential (OrbMol-v2), with a correction for the solvent that we fitted to DFT, searched at random for the complexes, intermediates and saddles, with protons passing directly or by way of the other molecules. It kept only paths on which the named etchant breaks the named bond, though a water may bind the centre too, and which leave the cluster's other bonds whole. So an attack by another of the molecules, on another bond or on a capping group may be faster. Most of that search ran on a quicker network that we taught to copy the potential, which then refined the lowest. All structures are closed shells, so no path by way of radicals, or of the solid's own electrons and holes, was searched.", "structures_and_vibrations": "B3LYP-D4 in PySCF, in a C-PCM continuum of water with SMD's radii (but at least 2 Å for metals), then converged the lowest candidates, followed each saddle downhill to both its ends by relaxations in short steps, and gave the vibrations, by differences of its forces. Its basis is def2-SVP on H to F, and def2-TZVP on heavier atoms without the main groups' f functions, with diffuse functions on N, chalcogens and halogens. Every structure, vibration and energy here is from DFT or beyond. ", "energies": "Final energies are single points by PySCF, in the def2-TZVPD basis with density fitting, in SMD's continuum of water at 25 °C, with SMD18's radii for Br and I and at least 2 Å for each metal. Elements past Kr have def2's scalar-relativistic core potentials, and there is no other relativity, no spin–orbit coupling and no counterpoise correction. The second continuum is C-PCM, with 1.2 times the van der Waals radii (1.32 Å for H, and at least 2.4 Å for metals) and no surface tensions. The values in a vacuum are on the same structures. There most ions with two or more negative charges don't bind their last electrons, which only the basis holds in. CCSD(T) is a composite estimate of its basis limit in a vacuum, with ωB97M-V's solvation energy added: Hartree–Fock in quadruple zeta, MP2's correlation extrapolated from triple and quadruple zeta (both by PySCF), and Psi4's DLPNO-CCSD(T) less its local MP2 in triple zeta, with its normal cut-offs, but for a tight one on pairs and looser ones on triples. The bases are jun-cc-pV(n+d)Z for H, B to F and Al to Cl, cc-pwCVnZ for the d block, and aug-cc-pwCVnZ less its highest diffuse shell for the heavier p block, with core potentials from Cu on. The d block's outer cores and the heavier p block's d shells are correlated, and other cores are frozen. On 14 small reactions of ours, the local approximation was 0.014 eV (0.6% of their mean size) from canonical CCSD(T) on average, and at most 0.04 eV (3%), and bound every complex a little too weakly.", "charges_and_bond_orders": "Charges, Wiberg's bond orders (both in intrinsic atomic orbitals) and frontier levels are ωB97M-V's in SMD. Atoms are numbered by their lines in that point's own structure, and angles are in degrees.", "free_energies": "A free energy adds to each method's energy the zero-point and thermal terms of a rigid rotor and harmonic oscillator, with Grimme's free-rotor entropy for soft modes, at 1 mol/L. Each state is the lowest arrangement that was found for it, with no symmetry number or entropy of conformers, so values are for one bond. Changes of conformer and of hydrogen bonds, the moves of protons away from an intermediate's centre or within the reactants' and products' complexes, and a metal's uptake of water are all taken to be fast.", "barriers_and_rates": "The barrier is the largest rise in free energy along the path, from the separate reactants, their complex, or any intermediate that is reached before that rise's top. B3LYP-D4, with estimated thermal terms, judges which minima off the path are so reached. But where such a minimum seemed deep enough to raise the barrier, and its way in lay within about 30 kJ/mol of that top, ωB97M-V at 25 °C settles it for all methods. Every method's barrier is along the path that is lowest by ωB97M-V, which needn't be its own lowest. Rates are Eyring's, with no tunnelling or recrossing. The continuum is that of pure water at 25 °C at every temperature, which is a rough stand-in for a hot or concentrated bath, and its own entropy is counted in the energy. Bringing molecules together costs a gas's entropy here, so a barrier from the separate reactants probably grows too fast with temperature, by roughly 15 kJ/mol in 100 K, and these rates give no reliable activation energy."}, "known_errors": "These calculations missed their check against measurements, in every method. On 31 measured rates of molecules in water, ωB97M-V's barriers are 13 kJ/mol (17%) off on average, which is over a hundredfold in rate. It orders 49 of 53 clearly different pairs of molecules' rates rightly, but its differences are about as far off as the measured ones are large. Against 19 etch rates of Si, Ge and their compounds, each taken as one site's barrier, it's 27 kJ/mol (30%) off, and orders only 16 of 21 clear pairs rightly, so it doesn't predict selectivities. Its 22 activation energies are 30 kJ/mol (51%) too low on average. No molecule tested an oxidation, fluoride's attack on Si, or any bond of Si or Ge but Si–O, and nothing tested HfO₂, ZrO₂, a low-k film or any III–V compound but AlN. For Si–N bonds, ωB97M-V's barriers are 38 kJ/mol (40%) too low on average against six etch rates of silicon nitride, and they wrongly make it faster than silica in dilute HF. In our own tests, three new searches in place of the one, with an earlier and less thorough way of following them up, moved 102 barriers by 4 kJ/mol (6%) on average, 13 of them by over 10, and by at most 26. Converging and vibrating the structures again in a triple-zeta basis on every atom moved 21 smaller cases' barriers by 1.2 kJ/mol (1.4%) on average, and by at most 4. The forces leave out the grid's response. Adding it, on a finer grid, moved 34 structures' free energies by 0.3 kJ/mol on average (0.4% of a typical barrier), and by at most 3.", "separate_reactants": {"about": "The zero of every level is the cluster alone at 1 mol/L, and the etchant together with its waters at 1 mol/L, each in the continuum. That leaves out the coming together of HF and H₃O⁺ from a dilute bath, whose free energy is +21 kJ/mol by ωB97M-V at 1 mol/L, from three waters round each.", "cluster": {"centre": "Si3", "centre's_charge": 1.72, "centre's_neighbours": [{"atoms": "Si3–N2", "group": "NH(C), which leaves", "length_ang": 1.722, "bond_order": 0.78, "charge": -0.88, "hydrogen_bonds_accepted": 0}, {"atoms": "Si3–N4", "group": "NH₂", "length_ang": 1.725, "bond_order": 0.8, "charge": -1.06, "hydrogen_bonds_accepted": 0, "angle_from_the_leaving_atom": 103}, {"atoms": "Si3–N5", "group": "NH₂", "length_ang": 1.723, "bond_order": 0.8, "charge": -1.06, "hydrogen_bonds_accepted": 0, "angle_from_the_leaving_atom": 105}, {"atoms": "Si3–N6", "group": "NH₂", "length_ang": 1.726, "bond_order": 0.79, "charge": -1.06, "hydrogen_bonds_accepted": 0, "angle_from_the_leaving_atom": 122}], "highest_filled_eV": -8.701, "lowest_empty_eV": 0.886}, "etchant_with_its_waters": {"molecules": "HF + H₃O⁺ + 3 H₂O", "highest_filled_eV": -12.274, "imaginary_modes_counted_as_real_per_cm": ["30i"]}}, "mechanism": "associative: the centre takes a new group, and the bond breaks afterwards", "lowest_path_found": [{"point": "the reactants' complex", "molecules": "SiCH₁₂N₄²⁺ + F⁻ + 4 H₂O", "free_energy_at_25_C_kJ_per_mol": {"ωB97M-V": -55.4, "PBE0-D3(BJ)": -61.3, "r²SCAN-D4": -58.6, "LC-ωPBE-D3(BJ)": -61.0, "ωB97M-V in C-PCM": -59.6}, "energy_without_thermal_terms_by_ωB97M-V_kJ_per_mol": -128.6, "centre": "Si3", "centre's_charge": 1.79, "centre's_neighbours": [{"atoms": "Si3–N2", "group": "NH₂(C), which leaves", "length_ang": 1.82, "bond_order": 0.58, "charge": -0.67, "hydrogen_bonds_accepted": 0}, {"atoms": "Si3–N4", "group": "NH₂", "length_ang": 1.671, "bond_order": 0.94, "charge": -1.03, "hydrogen_bonds_accepted": 0, "angle_from_the_leaving_atom": 105}, {"atoms": "Si3–N5", "group": "NH₃", "length_ang": 1.806, "bond_order": 0.61, "charge": -0.83, "hydrogen_bonds_accepted": 0, "angle_from_the_leaving_atom": 100}, {"atoms": "Si3–N6", "group": "NH₂", "length_ang": 1.671, "bond_order": 0.94, "charge": -1.03, "hydrogen_bonds_accepted": 0, "angle_from_the_leaving_atom": 116}]}, {"point": "saddle 1", "what": "Between the two ends of its descents, Si3–O8 forms.", "unstable_mode_per_cm": "115i", "that_mode_mostly_changes": ["Si3–O8"], "free_energy_at_25_C_kJ_per_mol": {"ωB97M-V": -42.4, "PBE0-D3(BJ)": -37.4, "r²SCAN-D4": -38.0, "LC-ωPBE-D3(BJ)": -44.3, "ωB97M-V in C-PCM": -47.0}, "energy_without_thermal_terms_by_ωB97M-V_kJ_per_mol": -111.0, "centre": "Si3", "centre's_charge": 1.77, "centre's_neighbours": [{"atoms": "Si3–N2", "group": "NH₂(C), which leaves", "length_ang": 1.842, "bond_order": 0.58, "charge": -0.65, "hydrogen_bonds_accepted": 0}, {"atoms": "Si3–N4", "group": "NH₂", "length_ang": 1.683, "bond_order": 0.89, "charge": -1.04, "hydrogen_bonds_accepted": 0, "angle_from_the_leaving_atom": 105}, {"atoms": "Si3–N5", "group": "NH₂", "length_ang": 1.673, "bond_order": 0.94, "charge": -1.02, "hydrogen_bonds_accepted": 0, "angle_from_the_leaving_atom": 102}, {"atoms": "Si3–N6", "group": "NH₃", "length_ang": 1.824, "bond_order": 0.58, "charge": -0.81, "hydrogen_bonds_accepted": 0, "angle_from_the_leaving_atom": 95}, {"atoms": "Si3–O8", "group": "OH₂", "length_ang": 2.678, "bond_order": 0.1, "charge": -0.79, "hydrogen_bonds_accepted": 0, "angle_from_the_leaving_atom": 166}]}, {"point": "intermediate 1", "what": "an adduct", "molecules": "SiCH₁₄N₄O²⁺ + F⁻ + 3 H₂O", "free_energy_at_25_C_kJ_per_mol": {"ωB97M-V": -84.4, "PBE0-D3(BJ)": -82.4, "r²SCAN-D4": -87.8, "LC-ωPBE-D3(BJ)": -89.3, "ωB97M-V in C-PCM": -87.2}, "energy_without_thermal_terms_by_ωB97M-V_kJ_per_mol": -168.2, "centre": "Si3", "centre's_charge": 1.73, "centre's_neighbours": [{"atoms": "Si3–N2", "group": "NH₂(C), which leaves", "length_ang": 1.877, "bond_order": 0.51, "charge": -0.64, "hydrogen_bonds_accepted": 0}, {"atoms": "Si3–N4", "group": "NH₂", "length_ang": 1.701, "bond_order": 0.86, "charge": -1.03, "hydrogen_bonds_accepted": 0, "angle_from_the_leaving_atom": 115}, {"atoms": "Si3–N5", "group": "NH₃", "length_ang": 1.984, "bond_order": 0.44, "charge": -0.77, "hydrogen_bonds_accepted": 0, "angle_from_the_leaving_atom": 89}, {"atoms": "Si3–N6", "group": "NH₂", "length_ang": 1.701, "bond_order": 0.86, "charge": -1.03, "hydrogen_bonds_accepted": 0, "angle_from_the_leaving_atom": 112}, {"atoms": "Si3–O8", "group": "OH₂", "length_ang": 1.815, "bond_order": 0.48, "charge": -0.74, "hydrogen_bonds_accepted": 0, "angle_from_the_leaving_atom": 88}]}, {"point": "saddle 2", "what": "Between the two ends of its descents, H23 moves from O9 to O11, H26 moves from O8 to O9 and H29 moves from O11 to F7.", "unstable_mode_per_cm": "630i", "that_mode_mostly_changes": ["O11–H23", "O9–H23"], "free_energy_at_25_C_kJ_per_mol": {"ωB97M-V": -69.4, "PBE0-D3(BJ)": -71.7, "r²SCAN-D4": -81.1, "LC-ωPBE-D3(BJ)": -75.9, "ωB97M-V in C-PCM": -69.8}, "energy_without_thermal_terms_by_ωB97M-V_kJ_per_mol": -145.3, "centre": "Si3", "centre's_charge": 1.73, "centre's_neighbours": [{"atoms": "Si3–N2", "group": "NH₂(C), which leaves", "length_ang": 1.893, "bond_order": 0.49, "charge": -0.64, "hydrogen_bonds_accepted": 0}, {"atoms": "Si3–N4", "group": "NH₂", "length_ang": 1.709, "bond_order": 0.84, "charge": -1.03, "hydrogen_bonds_accepted": 0, "angle_from_the_leaving_atom": 115}, {"atoms": "Si3–N5", "group": "NH₃", "length_ang": 2.052, "bond_order": 0.4, "charge": -0.77, "hydrogen_bonds_accepted": 0, "angle_from_the_leaving_atom": 85}, {"atoms": "Si3–N6", "group": "NH₂", "length_ang": 1.711, "bond_order": 0.84, "charge": -1.04, "hydrogen_bonds_accepted": 0, "angle_from_the_leaving_atom": 111}, {"atoms": "Si3–O8", "group": "OH", "length_ang": 1.728, "bond_order": 0.59, "charge": -0.88, "hydrogen_bonds_accepted": 1, "angle_from_the_leaving_atom": 92}], "other_changing_bonds": [{"atoms": "F7–H29", "length_ang": 1.433, "bond_order": 0.2}, {"atoms": "O8–H26", "length_ang": 1.5, "bond_order": 0.2}, {"atoms": "O9–H23", "length_ang": 1.182, "bond_order": 0.45}, {"atoms": "O9–H26", "length_ang": 1.039, "bond_order": 0.63}, {"atoms": "O11–H23", "length_ang": 1.243, "bond_order": 0.39}, {"atoms": "O11–H29", "length_ang": 1.036, "bond_order": 0.64}], "other_imaginary_modes_counted_as_real_per_cm": ["15i"]}, {"point": "intermediate 2", "what": "an adduct", "molecules": "SiCH₁₃N₄O⁺ + HF + 3 H₂O", "free_energy_at_25_C_kJ_per_mol": {"ωB97M-V": -107.0, "PBE0-D3(BJ)": -105.9, "r²SCAN-D4": -106.4, "LC-ωPBE-D3(BJ)": -110.4, "ωB97M-V in C-PCM": -114.8}, "energy_without_thermal_terms_by_ωB97M-V_kJ_per_mol": -188.6, "centre": "Si3", "centre's_charge": 1.73, "centre's_neighbours": [{"atoms": "Si3–N2", "group": "NH₂(C), which leaves", "length_ang": 1.96, "bond_order": 0.46, "charge": -0.62, "hydrogen_bonds_accepted": 0}, {"atoms": "Si3–N4", "group": "NH₂", "length_ang": 1.706, "bond_order": 0.86, "charge": -1.03, "hydrogen_bonds_accepted": 0, "angle_from_the_leaving_atom": 92}, {"atoms": "Si3–N5", "group": "NH₂", "length_ang": 1.746, "bond_order": 0.76, "charge": -1.0, "hydrogen_bonds_accepted": 1, "angle_from_the_leaving_atom": 92}, {"atoms": "Si3–N6", "group": "NH₃", "length_ang": 1.989, "bond_order": 0.43, "charge": -0.76, "hydrogen_bonds_accepted": 0, "angle_from_the_leaving_atom": 177}, {"atoms": "Si3–O8", "group": "OH", "length_ang": 1.687, "bond_order": 0.64, "charge": -0.86, "hydrogen_bonds_accepted": 1, "angle_from_the_leaving_atom": 88}]}, {"point": "saddle 3", "what": "Between the two ends of its descents, H30 moves from F7 to O11 and H31 moves from O11 to N5.", "unstable_mode_per_cm": "953i", "that_mode_mostly_changes": ["N5–H31", "O11–H31"], "free_energy_at_25_C_kJ_per_mol": {"ωB97M-V": -92.7, "PBE0-D3(BJ)": -100.0, "r²SCAN-D4": -106.2, "LC-ωPBE-D3(BJ)": -102.8, "ωB97M-V in C-PCM": -93.9}, "energy_without_thermal_terms_by_ωB97M-V_kJ_per_mol": -170.3, "centre": "Si3", "centre's_charge": 1.75, "centre's_neighbours": [{"atoms": "Si3–N2", "group": "NH₂(C), which leaves", "length_ang": 1.949, "bond_order": 0.47, "charge": -0.63, "hydrogen_bonds_accepted": 0}, {"atoms": "Si3–N4", "group": "NH₂", "length_ang": 1.73, "bond_order": 0.8, "charge": -1.01, "hydrogen_bonds_accepted": 1, "angle_from_the_leaving_atom": 92}, {"atoms": "Si3–N5", "group": "NH₂", "length_ang": 1.802, "bond_order": 0.64, "charge": -0.91, "hydrogen_bonds_accepted": 1, "angle_from_the_leaving_atom": 89}, {"atoms": "Si3–N6", "group": "NH₃", "length_ang": 1.993, "bond_order": 0.44, "charge": -0.77, "hydrogen_bonds_accepted": 0, "angle_from_the_leaving_atom": 178}, {"atoms": "Si3–O8", "group": "OH", "length_ang": 1.645, "bond_order": 0.78, "charge": -0.92, "hydrogen_bonds_accepted": 0, "angle_from_the_leaving_atom": 89}], "other_changing_bonds": [{"atoms": "N5–H31", "length_ang": 1.32, "bond_order": 0.41}, {"atoms": "F7–H30", "length_ang": 1.348, "bond_order": 0.25}, {"atoms": "O11–H30", "length_ang": 1.066, "bond_order": 0.59}, {"atoms": "O11–H31", "length_ang": 1.201, "bond_order": 0.44}]}, {"point": "intermediate 3", "what": "an adduct", "molecules": "SiCH₁₄N₄O²⁺ + F⁻ + 3 H₂O", "free_energy_at_25_C_kJ_per_mol": {"ωB97M-V": -126.2, "PBE0-D3(BJ)": -125.3, "r²SCAN-D4": -128.6, "LC-ωPBE-D3(BJ)": -132.7, "ωB97M-V in C-PCM": -129.1}, "energy_without_thermal_terms_by_ωB97M-V_kJ_per_mol": -214.8, "centre": "Si3", "centre's_charge": 1.75, "centre's_neighbours": [{"atoms": "Si3–N2", "group": "NH₂(C), which leaves", "length_ang": 1.864, "bond_order": 0.53, "charge": -0.65, "hydrogen_bonds_accepted": 0}, {"atoms": "Si3–N4", "group": "NH₃", "length_ang": 1.96, "bond_order": 0.46, "charge": -0.77, "hydrogen_bonds_accepted": 0, "angle_from_the_leaving_atom": 88}, {"atoms": "Si3–N5", "group": "NH₃", "length_ang": 1.945, "bond_order": 0.48, "charge": -0.78, "hydrogen_bonds_accepted": 0, "angle_from_the_leaving_atom": 90}, {"atoms": "Si3–N6", "group": "NH₂", "length_ang": 1.698, "bond_order": 0.88, "charge": -1.03, "hydrogen_bonds_accepted": 0, "angle_from_the_leaving_atom": 119}, {"atoms": "Si3–O8", "group": "OH", "length_ang": 1.637, "bond_order": 0.79, "charge": -0.93, "hydrogen_bonds_accepted": 0, "angle_from_the_leaving_atom": 111}]}, {"point": "saddle 4", "what": "Between the two ends of its descents, Si3–F7 forms.", "unstable_mode_per_cm": "162i", "that_mode_mostly_changes": ["Si3–F7"], "free_energy_at_25_C_kJ_per_mol": {"ωB97M-V": -90.1, "PBE0-D3(BJ)": -80.4, "r²SCAN-D4": -86.8, "LC-ωPBE-D3(BJ)": -91.5, "ωB97M-V in C-PCM": -93.0}, "energy_without_thermal_terms_by_ωB97M-V_kJ_per_mol": -177.8, "centre": "Si3", "centre's_charge": 1.73, "centre's_neighbours": [{"atoms": "Si3–N2", "group": "NH₂(C), which leaves", "length_ang": 1.889, "bond_order": 0.51, "charge": -0.63, "hydrogen_bonds_accepted": 0}, {"atoms": "Si3–N4", "group": "NH₃", "length_ang": 1.942, "bond_order": 0.48, "charge": -0.76, "hydrogen_bonds_accepted": 0, "angle_from_the_leaving_atom": 91}, {"atoms": "Si3–N5", "group": "NH₃", "length_ang": 1.953, "bond_order": 0.47, "charge": -0.76, "hydrogen_bonds_accepted": 0, "angle_from_the_leaving_atom": 91}, {"atoms": "Si3–N6", "group": "NH₂", "length_ang": 1.72, "bond_order": 0.84, "charge": -1.02, "hydrogen_bonds_accepted": 0, "angle_from_the_leaving_atom": 108}, {"atoms": "Si3–F7", "group": "F", "length_ang": 2.429, "bond_order": 0.15, "charge": -0.68, "hydrogen_bonds_accepted": 2, "angle_from_the_leaving_atom": 167}, {"atoms": "Si3–O8", "group": "OH", "length_ang": 1.682, "bond_order": 0.69, "charge": -0.93, "hydrogen_bonds_accepted": 0, "angle_from_the_leaving_atom": 94}]}, {"point": "intermediate 4", "what": "an adduct", "molecules": "SiCH₁₄N₄OF⁺ + 3 H₂O", "free_energy_at_25_C_kJ_per_mol": {"ωB97M-V": -166.1, "PBE0-D3(BJ)": -158.4, "r²SCAN-D4": -165.7, "LC-ωPBE-D3(BJ)": -167.3, "ωB97M-V in C-PCM": -172.5}, "energy_without_thermal_terms_by_ωB97M-V_kJ_per_mol": -260.1, "centre": "Si3", "centre's_charge": 1.78, "centre's_neighbours": [{"atoms": "Si3–N2", "group": "NH₂(C), which leaves", "length_ang": 1.981, "bond_order": 0.44, "charge": -0.6, "hydrogen_bonds_accepted": 0}, {"atoms": "Si3–N4", "group": "NH₃", "length_ang": 1.97, "bond_order": 0.45, "charge": -0.76, "hydrogen_bonds_accepted": 0, "angle_from_the_leaving_atom": 173}, {"atoms": "Si3–N5", "group": "NH₃", "length_ang": 1.972, "bond_order": 0.46, "charge": -0.75, "hydrogen_bonds_accepted": 0, "angle_from_the_leaving_atom": 88}, {"atoms": "Si3–N6", "group": "NH₂", "length_ang": 1.801, "bond_order": 0.67, "charge": -1.0, "hydrogen_bonds_accepted": 1, "angle_from_the_leaving_atom": 93}, {"atoms": "Si3–F7", "group": "F", "length_ang": 1.699, "bond_order": 0.5, "charge": -0.64, "hydrogen_bonds_accepted": 0, "angle_from_the_leaving_atom": 91}, {"atoms": "Si3–O10", "group": "OH", "length_ang": 1.734, "bond_order": 0.59, "charge": -0.9, "hydrogen_bonds_accepted": 1, "angle_from_the_leaving_atom": 90}]}, {"point": "saddle 5", "what": "Between the two ends of its descents, Si3–N2 breaks.", "unstable_mode_per_cm": "114i", "that_mode_mostly_changes": ["N2–Si3"], "free_energy_at_25_C_kJ_per_mol": {"ωB97M-V": -125.8, "PBE0-D3(BJ)": -116.7, "r²SCAN-D4": -122.5, "LC-ωPBE-D3(BJ)": -123.2, "ωB97M-V in C-PCM": -134.4}, "energy_without_thermal_terms_by_ωB97M-V_kJ_per_mol": -209.5, "centre": "Si3", "centre's_charge": 1.83, "centre's_neighbours": [{"atoms": "Si3–N2", "group": "NH₂(C), which leaves", "length_ang": 2.908, "bond_order": 0.09, "charge": -0.69, "hydrogen_bonds_accepted": 0}, {"atoms": "Si3–N4", "group": "NH₃", "length_ang": 1.925, "bond_order": 0.48, "charge": -0.77, "hydrogen_bonds_accepted": 0, "angle_from_the_leaving_atom": 80}, {"atoms": "Si3–N5", "group": "NH₂", "length_ang": 1.742, "bond_order": 0.75, "charge": -1.02, "hydrogen_bonds_accepted": 1, "angle_from_the_leaving_atom": 172}, {"atoms": "Si3–N6", "group": "NH₃", "length_ang": 1.898, "bond_order": 0.51, "charge": -0.76, "hydrogen_bonds_accepted": 0, "angle_from_the_leaving_atom": 72}, {"atoms": "Si3–F7", "group": "F", "length_ang": 1.679, "bond_order": 0.54, "charge": -0.62, "hydrogen_bonds_accepted": 0, "angle_from_the_leaving_atom": 85}, {"atoms": "Si3–O8", "group": "OH", "length_ang": 1.688, "bond_order": 0.69, "charge": -0.87, "hydrogen_bonds_accepted": 1, "angle_from_the_leaving_atom": 73}]}, {"point": "the products' complex", "molecules": "SiH₁₁N₃O₂F⁺ + CH₅N + 2 H₂O", "free_energy_at_25_C_kJ_per_mol": {"ωB97M-V": -216.3, "PBE0-D3(BJ)": -204.5, "r²SCAN-D4": -215.4, "LC-ωPBE-D3(BJ)": -215.7, "ωB97M-V in C-PCM": -217.2}, "energy_without_thermal_terms_by_ωB97M-V_kJ_per_mol": -304.6, "centre": "Si3", "centre's_charge": 1.82, "centre's_neighbours": [{"atoms": "Si3–N2", "group": "NH₂(C), which leaves", "length_ang": 4.098, "bond_order": 0, "charge": -0.68, "hydrogen_bonds_accepted": 1}, {"atoms": "Si3–N4", "group": "NH₃", "length_ang": 1.919, "bond_order": 0.49, "charge": -0.78, "hydrogen_bonds_accepted": 0}, {"atoms": "Si3–N5", "group": "NH₃", "length_ang": 1.96, "bond_order": 0.44, "charge": -0.75, "hydrogen_bonds_accepted": 0}, {"atoms": "Si3–N6", "group": "NH₃", "length_ang": 1.963, "bond_order": 0.44, "charge": -0.76, "hydrogen_bonds_accepted": 0}, {"atoms": "Si3–F7", "group": "F", "length_ang": 1.733, "bond_order": 0.47, "charge": -0.62, "hydrogen_bonds_accepted": 1}, {"atoms": "Si3–O8", "group": "OH", "length_ang": 1.715, "bond_order": 0.62, "charge": -0.96, "hydrogen_bonds_accepted": 0}, {"atoms": "Si3–O9", "group": "OH", "length_ang": 1.72, "bond_order": 0.63, "charge": -0.95, "hydrogen_bonds_accepted": 0}], "imaginary_modes_counted_as_real_per_cm": ["11i"]}], "other_minima": [{"point": "intermediate 5", "what": "an adduct", "molecules": "SiCH₁₅N₄OF²⁺ + OH⁻ + 2 H₂O", "free_energy_at_25_C_kJ_per_mol": {"ωB97M-V": -150.3, "PBE0-D3(BJ)": -146.9, "r²SCAN-D4": -158.3, "LC-ωPBE-D3(BJ)": -155.1, "ωB97M-V in C-PCM": -154.5}, "energy_without_thermal_terms_by_ωB97M-V_kJ_per_mol": -254.9, "centre": "Si3", "centre's_charge": 1.78, "centre's_neighbours": [{"atoms": "Si3–N2", "group": "NH₂(C), which leaves", "length_ang": 1.954, "bond_order": 0.47, "charge": -0.62, "hydrogen_bonds_accepted": 0}, {"atoms": "Si3–N4", "group": "NH₃", "length_ang": 1.925, "bond_order": 0.49, "charge": -0.78, "hydrogen_bonds_accepted": 0, "angle_from_the_leaving_atom": 87}, {"atoms": "Si3–N5", "group": "NH₃", "length_ang": 1.936, "bond_order": 0.5, "charge": -0.78, "hydrogen_bonds_accepted": 0, "angle_from_the_leaving_atom": 88}, {"atoms": "Si3–N6", "group": "NH₃", "length_ang": 1.945, "bond_order": 0.47, "charge": -0.77, "hydrogen_bonds_accepted": 0, "angle_from_the_leaving_atom": 173}, {"atoms": "Si3–F7", "group": "F", "length_ang": 1.681, "bond_order": 0.53, "charge": -0.63, "hydrogen_bonds_accepted": 0, "angle_from_the_leaving_atom": 94}, {"atoms": "Si3–O8", "group": "OH", "length_ang": 1.709, "bond_order": 0.65, "charge": -0.94, "hydrogen_bonds_accepted": 0, "angle_from_the_leaving_atom": 92}]}, {"point": "intermediate 6", "what": "an adduct", "molecules": "SiCH₁₄N₄OF⁺ + 3 H₂O", "free_energy_at_25_C_kJ_per_mol": {"ωB97M-V": -157.4, "PBE0-D3(BJ)": -152.5, "r²SCAN-D4": -164.7, "LC-ωPBE-D3(BJ)": -161.6, "ωB97M-V in C-PCM": -156.9}, "energy_without_thermal_terms_by_ωB97M-V_kJ_per_mol": -252.4, "centre": "Si3", "centre's_charge": 1.77, "centre's_neighbours": [{"atoms": "Si3–N2", "group": "NH₂(C), which leaves", "length_ang": 1.981, "bond_order": 0.45, "charge": -0.6, "hydrogen_bonds_accepted": 0}, {"atoms": "Si3–N4", "group": "NH₃", "length_ang": 1.973, "bond_order": 0.45, "charge": -0.75, "hydrogen_bonds_accepted": 0, "angle_from_the_leaving_atom": 90}, {"atoms": "Si3–N5", "group": "NH₃", "length_ang": 1.962, "bond_order": 0.46, "charge": -0.76, "hydrogen_bonds_accepted": 0, "angle_from_the_leaving_atom": 89}, {"atoms": "Si3–N6", "group": "NH₃", "length_ang": 1.955, "bond_order": 0.46, "charge": -0.76, "hydrogen_bonds_accepted": 0, "angle_from_the_leaving_atom": 174}, {"atoms": "Si3–F7", "group": "F", "length_ang": 1.709, "bond_order": 0.49, "charge": -0.65, "hydrogen_bonds_accepted": 0, "angle_from_the_leaving_atom": 88}, {"atoms": "Si3–O8", "group": "O", "length_ang": 1.629, "bond_order": 0.81, "charge": -1.11, "hydrogen_bonds_accepted": 2, "angle_from_the_leaving_atom": 92}]}], "ways_into_side_wells": [{"from": "intermediate 3", "to": "an adduct", "point": "saddle 6", "what": "Between the two ends of its descents, Si3–O8 forms and H30 moves from O8 to F7.", "unstable_mode_per_cm": "132i", "that_mode_mostly_changes": ["Si3–O8"], "free_energy_at_25_C_kJ_per_mol": {"ωB97M-V": -75.5, "PBE0-D3(BJ)": -70.3, "r²SCAN-D4": -78.2, "LC-ωPBE-D3(BJ)": -79.6, "ωB97M-V in C-PCM": -74.9}, "energy_without_thermal_terms_by_ωB97M-V_kJ_per_mol": -174.2, "centre": "Si3", "centre's_charge": 1.73, "centre's_neighbours": [{"atoms": "Si3–N2", "group": "NH₂(C), which leaves", "length_ang": 1.955, "bond_order": 0.48, "charge": -0.62, "hydrogen_bonds_accepted": 0}, {"atoms": "Si3–N4", "group": "NH₃", "length_ang": 1.887, "bond_order": 0.53, "charge": -0.77, "hydrogen_bonds_accepted": 0, "angle_from_the_leaving_atom": 91}, {"atoms": "Si3–N5", "group": "NH₃", "length_ang": 1.952, "bond_order": 0.47, "charge": -0.76, "hydrogen_bonds_accepted": 0, "angle_from_the_leaving_atom": 178}, {"atoms": "Si3–N6", "group": "NH₂", "length_ang": 1.748, "bond_order": 0.78, "charge": -0.99, "hydrogen_bonds_accepted": 1, "angle_from_the_leaving_atom": 91}, {"atoms": "Si3–O8", "group": "OH₂", "length_ang": 2.506, "bond_order": 0.15, "charge": -0.77, "hydrogen_bonds_accepted": 0, "angle_from_the_leaving_atom": 95}, {"atoms": "Si3–O9", "group": "OH", "length_ang": 1.658, "bond_order": 0.75, "charge": -0.94, "hydrogen_bonds_accepted": 0, "angle_from_the_leaving_atom": 90}]}, {"from": "an adduct", "to": "an adduct", "point": "saddle 7", "what": "Between the two ends of its descents, H26 moves from O11 to N6.", "unstable_mode_per_cm": "714i", "that_mode_mostly_changes": ["O11–H26", "N6–H26"], "free_energy_at_25_C_kJ_per_mol": {"ωB97M-V": -93.8, "PBE0-D3(BJ)": -98.6, "r²SCAN-D4": -107.6, "LC-ωPBE-D3(BJ)": -107.2, "ωB97M-V in C-PCM": -89.4}, "energy_without_thermal_terms_by_ωB97M-V_kJ_per_mol": -186.0, "centre": "Si3", "centre's_charge": 1.73, "centre's_neighbours": [{"atoms": "Si3–N2", "group": "NH₂(C), which leaves", "length_ang": 1.979, "bond_order": 0.45, "charge": -0.61, "hydrogen_bonds_accepted": 0}, {"atoms": "Si3–N4", "group": "NH₃", "length_ang": 1.973, "bond_order": 0.46, "charge": -0.75, "hydrogen_bonds_accepted": 0, "angle_from_the_leaving_atom": 90}, {"atoms": "Si3–N5", "group": "NH₃", "length_ang": 1.966, "bond_order": 0.46, "charge": -0.75, "hydrogen_bonds_accepted": 0, "angle_from_the_leaving_atom": 177}, {"atoms": "Si3–N6", "group": "NH₃", "length_ang": 1.882, "bond_order": 0.56, "charge": -0.85, "hydrogen_bonds_accepted": 0, "angle_from_the_leaving_atom": 90}, {"atoms": "Si3–O8", "group": "OH", "length_ang": 1.729, "bond_order": 0.6, "charge": -0.86, "hydrogen_bonds_accepted": 1, "angle_from_the_leaving_atom": 89}, {"atoms": "Si3–O9", "group": "OH", "length_ang": 1.721, "bond_order": 0.63, "charge": -0.94, "hydrogen_bonds_accepted": 0, "angle_from_the_leaving_atom": 91}], "other_changing_bonds": [{"atoms": "N6–H26", "length_ang": 1.209, "bond_order": 0.52}, {"atoms": "O11–H26", "length_ang": 1.321, "bond_order": 0.35}]}, {"from": "intermediate 4", "to": "intermediate 5", "point": "saddle 8", "what": "Between the two ends of its descents, H19 moves from O11 to N5.", "unstable_mode_per_cm": "980i", "that_mode_mostly_changes": ["O11–H19", "N5–H19"], "free_energy_at_25_C_kJ_per_mol": {"ωB97M-V": -147.5, "PBE0-D3(BJ)": -147.5, "r²SCAN-D4": -158.7, "LC-ωPBE-D3(BJ)": -154.6, "ωB97M-V in C-PCM": -146.6}, "energy_without_thermal_terms_by_ωB97M-V_kJ_per_mol": -241.1, "centre": "Si3", "centre's_charge": 1.78, "centre's_neighbours": [{"atoms": "Si3–N2", "group": "NH₂(C), which leaves", "length_ang": 1.981, "bond_order": 0.45, "charge": -0.61, "hydrogen_bonds_accepted": 0}, {"atoms": "Si3–N4", "group": "NH₃", "length_ang": 1.938, "bond_order": 0.47, "charge": -0.76, "hydrogen_bonds_accepted": 0, "angle_from_the_leaving_atom": 92}, {"atoms": "Si3–N5", "group": "NH₃", "length_ang": 1.866, "bond_order": 0.58, "charge": -0.88, "hydrogen_bonds_accepted": 0, "angle_from_the_leaving_atom": 90}, {"atoms": "Si3–N6", "group": "NH₃", "length_ang": 1.945, "bond_order": 0.47, "charge": -0.76, "hydrogen_bonds_accepted": 0, "angle_from_the_leaving_atom": 175}, {"atoms": "Si3–F7", "group": "F", "length_ang": 1.698, "bond_order": 0.51, "charge": -0.64, "hydrogen_bonds_accepted": 0, "angle_from_the_leaving_atom": 87}, {"atoms": "Si3–O8", "group": "OH", "length_ang": 1.722, "bond_order": 0.63, "charge": -0.95, "hydrogen_bonds_accepted": 0, "angle_from_the_leaving_atom": 91}], "other_changing_bonds": [{"atoms": "N5–H19", "length_ang": 1.274, "bond_order": 0.46}, {"atoms": "O11–H19", "length_ang": 1.243, "bond_order": 0.41}]}, {"from": "intermediate 5", "to": "intermediate 6", "point": "saddle 9", "what": "Between the two ends of its descents, H26 moves from O8 to O11.", "unstable_mode_per_cm": "234i", "that_mode_mostly_changes": ["O11–H26", "O8–H26"], "free_energy_at_25_C_kJ_per_mol": {"ωB97M-V": -145.6, "PBE0-D3(BJ)": -144.0, "r²SCAN-D4": -157.5, "LC-ωPBE-D3(BJ)": -152.5, "ωB97M-V in C-PCM": -143.8}, "energy_without_thermal_terms_by_ωB97M-V_kJ_per_mol": -237.6, "centre": "Si3", "centre's_charge": 1.78, "centre's_neighbours": [{"atoms": "Si3–N2", "group": "NH₂(C), which leaves", "length_ang": 1.972, "bond_order": 0.46, "charge": -0.61, "hydrogen_bonds_accepted": 0}, {"atoms": "Si3–N4", "group": "NH₃", "length_ang": 1.947, "bond_order": 0.48, "charge": -0.75, "hydrogen_bonds_accepted": 0, "angle_from_the_leaving_atom": 91}, {"atoms": "Si3–N5", "group": "NH₃", "length_ang": 1.944, "bond_order": 0.48, "charge": -0.77, "hydrogen_bonds_accepted": 0, "angle_from_the_leaving_atom": 88}, {"atoms": "Si3–N6", "group": "NH₃", "length_ang": 1.95, "bond_order": 0.47, "charge": -0.76, "hydrogen_bonds_accepted": 0, "angle_from_the_leaving_atom": 174}, {"atoms": "Si3–F7", "group": "F", "length_ang": 1.7, "bond_order": 0.5, "charge": -0.64, "hydrogen_bonds_accepted": 0, "angle_from_the_leaving_atom": 87}, {"atoms": "Si3–O8", "group": "OH", "length_ang": 1.662, "bond_order": 0.71, "charge": -0.99, "hydrogen_bonds_accepted": 1, "angle_from_the_leaving_atom": 92}], "other_changing_bonds": [{"atoms": "O8–H26", "length_ang": 1.111, "bond_order": 0.53}, {"atoms": "O11–H26", "length_ang": 1.344, "bond_order": 0.33}], "other_imaginary_modes_counted_as_real_per_cm": ["29i"]}], "net_reaction": {"about": "That bond's reaction with the neutral reagent, between separate molecules in the continuum with no explicit water, each at 1 mol/L but for water, which is pure. Against eight measured equilibria, ωB97M-V's net reactions are 28 kJ/mol (109%) too favourable for the four in which HF replaces a borate's OH, and 6 (47%) off on average for the rest. Against the NBS tables (Wagman et al., J. Phys. Chem. Ref. Data 11, Suppl. 2, 1982), ωB97M-V in SMD hydrates a lone HF 14 kJ/mol (43%) too weakly, and a water 4 kJ/mol (16%) too strongly, which by itself makes the side with HF too high.", "smiles": "CN[Si](N)(N)N + F >> CN + N[Si](N)(N)F", "free_energy_at_25_C_kJ_per_mol": {"ωB97M-V": -103.1, "PBE0-D3(BJ)": -98.7, "r²SCAN-D4": -106.6, "LC-ωPBE-D3(BJ)": -99.7, "CCSD(T)": -100.8, "ωB97M-V in C-PCM": -98.2}, "energy_without_thermal_terms_by_ωB97M-V_kJ_per_mol": -96.4}, "other_saddles_or_held_points": {"about": "These are the structures' own B3LYP-D4 energies, with no thermal terms, above the reactants' complex. None is on the paths above.", "list": [{"between": ["the products' complex", "intermediate 6"], "is_a_saddle": true, "energy_kJ_per_mol": -22.4, "changing_bonds_ang": ["N–Si 3.03", "N–H 2.23"]}, {"between": ["intermediate 4", "an adduct"], "is_a_saddle": true, "energy_kJ_per_mol": -1.7, "changing_bonds_ang": ["N–H 1.28", "O–H 1.24", "O–H 1.54", "O–H 1.03"]}, {"between": ["an adduct", "an adduct"], "is_a_saddle": true, "energy_kJ_per_mol": 1.9, "changing_bonds_ang": ["N–H 1.53", "O–H 1.22", "O–H 1.20", "O–H 1.07"]}, {"between": ["an adduct", "an adduct"], "is_a_saddle": true, "energy_kJ_per_mol": 5.6, "changing_bonds_ang": ["Si–O 2.42"]}, {"between": ["an adduct", "an adduct"], "is_a_saddle": true, "energy_kJ_per_mol": 6.8, "changing_bonds_ang": ["N–H 1.25", "O–H 1.27"]}, {"between": ["the products' complex", "an adduct"], "is_a_saddle": true, "energy_kJ_per_mol": 7.7, "changing_bonds_ang": ["N–Si 3.30"]}, {"between": ["intermediate 4", "an adduct"], "is_a_saddle": true, "energy_kJ_per_mol": 9.5, "changing_bonds_ang": ["O–H 1.41", "O–H 1.07", "O–H 1.46", "O–H 1.23", "O–H 1.18", "O–H 1.05"]}, {"between": ["the reactants' complex", "an adduct"], "is_a_saddle": true, "energy_kJ_per_mol": 26.0, "changing_bonds_ang": ["Si–F 2.38"]}, {"between": ["the reactants' complex", "an adduct"], "is_a_saddle": true, "energy_kJ_per_mol": 41.0, "changing_bonds_ang": ["Si–F 2.38", "F–H 1.20", "O–H 1.16"]}]}, "starts_in_the_search": 8090, "series": ["Si(NH₂)₃ bound to N, in which what changes is the group that leaves", "Si(NH₂)₃–NHCH₃ with each etchant"], "structures_ang": {"the separate cluster": ["C -0.129 0.070 -2.218", "N -0.787 -0.070 -0.924", "Si -0.016 -0.029 0.616", "N -1.343 -0.148 1.712", "N 1.010 1.353 0.548", "N 1.052 -1.277 1.146", "H -0.829 0.451 -2.980", "H 0.296 -0.878 -2.601", "H 0.699 0.791 -2.144", "H -1.630 -0.639 -0.977", "H -1.158 -0.276 2.704", "H -2.163 0.440 1.578", "H 1.666 1.537 1.304", "H 0.668 2.224 0.150", "H 0.682 -2.203 1.347", "H 1.982 -1.349 0.738"], "the reactants' complex": ["C 2.525 0.048 -0.774", "N 1.159 0.085 -0.169", "Si 0.116 1.493 -0.662", "N 0.767 2.806 0.140", "N -1.491 0.914 -0.075", "N -0.064 1.725 -2.307", "F -1.423 -0.052 2.346", "O -2.218 -1.125 -1.884", "O 1.143 0.098 2.636", "O -0.175 -2.375 -0.591", "O -1.382 -2.585 1.798", "H 3.056 -0.832 -0.391", "H 2.439 -0.018 -1.866", "H 3.072 0.959 -0.500", "H 1.254 0.089 0.881", "H 0.529 3.765 -0.101", "H 1.241 2.733 1.039", "H -2.182 1.675 -0.081", "H -1.880 0.161 -0.700", "H 0.634 2.208 -2.869", "H -0.727 1.200 -2.874", "H 0.683 -0.828 -0.379", "H -1.477 0.522 0.928", "H -3.061 -1.579 -1.728", "H -1.526 -1.730 -1.524", "H 0.145 0.075 2.646", "H 1.389 0.949 3.029", "H -0.573 -2.555 0.306", "H 0.318 -3.171 -0.838", "H -0.883 -3.034 2.496", "H -1.408 -1.623 2.066"], "saddle 1": ["C 2.009 2.167 -0.284", "N 1.421 0.797 -0.308", "Si -0.071 0.485 0.727", "N 0.409 0.791 2.310", "N -1.217 1.435 -0.035", "N -0.143 -1.304 0.378", "F -1.342 -1.637 -1.919", "O -2.358 -0.436 1.773", "O 0.424 0.033 -2.849", "O 2.753 -1.636 0.505", "O -3.546 -1.271 -0.556", "H 2.891 2.186 -0.935", "H 2.298 2.422 0.743", "H 1.269 2.891 -0.649", "H 1.168 0.544 -1.297", "H -0.273 1.066 3.013", "H 1.188 0.284 2.728", "H -2.195 1.475 0.229", "H -0.973 2.085 -0.778", "H 0.805 -1.722 0.383", "H -0.696 -1.792 1.091", "H -0.601 -1.508 -0.570", "H -2.906 -0.697 0.990", "H -2.888 0.214 2.258", "H 2.149 0.107 -0.041", "H 1.049 -0.451 -3.408", "H -0.271 -0.635 -2.589", "H 3.293 -2.127 -0.135", "H 3.183 -1.781 1.362", "H -2.746 -1.390 -1.140", "H -4.083 -0.596 -0.996"], "intermediate 1": ["C 0.410 -0.074 2.692", "N -0.575 -0.528 1.668", "Si -0.899 0.660 0.251", "N -0.327 2.245 0.486", "N -2.598 1.175 1.137", "N -1.785 -0.071 -1.004", "F 1.205 -2.000 -1.413", "O 0.700 0.159 -0.448", "O 1.961 1.548 -2.242", "O 0.212 -3.112 0.733", "O 2.318 -0.837 -3.506", "H 0.035 0.829 3.187", "H 1.362 0.148 2.196", "H 0.555 -0.872 3.432", "H -1.446 -0.769 2.153", "H 0.613 2.539 0.240", "H -0.878 3.007 0.867", "H -3.265 0.402 1.236", "H -2.461 1.561 2.078", "H -2.797 -0.052 -1.090", "H -1.336 -0.478 -1.818", "H 1.391 2.123 -2.776", "H 2.156 0.760 -2.815", "H -0.250 -1.448 1.288", "H 0.646 -2.814 -0.108", "H 1.151 0.791 -1.100", "H 0.881 -0.807 -0.841", "H 0.925 -3.488 1.270", "H 1.945 -1.365 -2.753", "H 3.236 -1.133 -3.598", "H -3.086 1.902 0.600"], "saddle 2": ["C 0.231 -0.059 2.791", "N -0.615 -0.549 1.669", "Si -0.841 0.655 0.226", "N -0.345 2.262 0.528", "N -2.607 1.165 1.140", "N -1.786 -0.040 -1.019", "F 1.231 -2.100 -1.584", "O 0.696 0.225 -0.435", "O 2.101 1.339 -2.211", "O 0.464 -3.047 0.719", "O 2.604 -0.819 -3.179", "H -0.247 0.811 3.258", "H 1.211 0.234 2.396", "H 0.355 -0.857 3.534", "H -1.514 -0.859 2.054", "H 0.587 2.581 0.283", "H -0.903 2.992 0.957", "H -3.275 0.391 1.213", "H -2.477 1.527 2.090", "H -2.799 -0.013 -1.086", "H -1.356 -0.418 -1.858", "H 1.559 1.885 -2.806", "H 2.367 0.328 -2.760", "H -0.186 -1.426 1.299", "H 0.814 -2.767 -0.169", "H 1.478 1.007 -1.448", "H 0.813 -0.685 -0.808", "H 1.243 -3.325 1.224", "H 2.038 -1.425 -2.557", "H 2.244 -0.917 -4.076", "H -3.085 1.905 0.615"], "intermediate 2": ["C -2.028 -1.480 -1.609", "N -1.531 -0.776 -0.403", "Si -0.310 0.751 -0.550", "N -1.454 1.659 -1.431", "N 0.963 -0.264 -1.179", "N 0.942 2.295 -0.601", "F -2.274 1.172 2.612", "O -0.351 0.856 1.133", "O 1.957 0.914 2.458", "O -0.154 -2.648 1.401", "O 2.294 -1.370 1.011", "H -2.664 -2.327 -1.315", "H -2.614 -0.794 -2.233", "H -1.183 -1.860 -2.197", "H 2.280 0.094 2.011", "H -2.375 1.321 -1.690", "H -1.290 2.600 -1.777", "H 1.691 0.179 -1.739", "H 1.911 -0.974 0.174", "H 0.530 3.122 -0.156", "H 1.815 2.107 -0.096", "H -1.064 -1.466 0.217", "H -2.341 -0.461 0.141", "H 3.110 -1.822 0.749", "H 1.210 2.577 -1.550", "H 0.773 -2.328 1.319", "H 2.578 1.611 2.200", "H -0.130 -3.568 1.098", "H -1.498 1.040 2.001", "H 0.702 -1.133 -1.642", "H 0.502 0.973 1.640"], "saddle 3": ["C -1.385 1.560 -2.026", "N -0.142 0.871 -1.595", "Si 0.034 0.390 0.286", "N -1.231 -0.785 0.176", "N 1.699 -0.205 -0.066", "N 0.268 -0.140 2.193", "F 0.293 -1.263 -3.297", "O -0.125 1.976 0.690", "O -0.176 -3.456 0.028", "O -0.041 2.782 3.284", "O 1.649 -2.235 -1.558", "H -2.251 0.906 -1.862", "H -1.517 2.482 -1.448", "H -1.323 1.803 -3.096", "H 0.642 1.492 -1.824", "H -1.792 -0.983 1.004", "H -0.594 -2.559 0.090", "H 2.261 0.470 -0.595", "H 2.262 -0.449 0.753", "H 1.028 0.369 2.657", "H 0.472 -1.139 2.306", "H -1.840 -0.795 -0.639", "H -0.103 2.267 1.634", "H -0.002 0.039 -2.217", "H 0.433 3.623 3.387", "H -0.843 -4.017 -0.397", "H -0.573 0.046 2.750", "H -0.924 2.955 3.647", "H 1.053 -2.857 -1.065", "H 1.065 -1.867 -2.371", "H 1.699 -1.282 -0.830"], "intermediate 3": ["C -0.751 -0.204 -2.338", "N -0.583 -0.390 -0.868", "Si 1.066 0.123 -0.168", "N 1.738 -1.671 -0.581", "N 0.358 1.903 0.167", "N 2.227 0.786 -1.216", "F -1.657 2.184 2.030", "O 1.178 -0.272 1.417", "O -2.901 0.737 0.325", "O 0.149 1.097 3.464", "O -0.723 -3.157 0.047", "H -0.634 0.857 -2.587", "H 0.007 -0.789 -2.875", "H -1.753 -0.543 -2.631", "H -0.746 -1.389 -0.638", "H 1.823 -1.870 -1.584", "H 2.671 -1.806 -0.178", "H 0.026 2.360 -0.690", "H -0.427 1.967 0.856", "H 2.337 1.781 -1.390", "H 2.911 0.239 -1.730", "H 1.133 -2.406 -0.188", "H 0.710 1.795 3.835", "H -1.382 0.092 -0.391", "H -1.081 -3.868 -0.507", "H -2.495 1.294 1.053", "H -3.375 0.024 0.778", "H -0.597 1.573 2.987", "H 0.835 0.304 2.156", "H 1.095 2.513 0.538", "H -1.159 -3.263 0.907"], "saddle 4": ["C 1.421 1.289 2.165", "N 0.680 1.510 0.895", "Si 0.219 0.006 -0.151", "N -1.360 -0.293 0.940", "N 1.808 0.234 -1.264", "N 0.961 -1.370 0.566", "F -0.644 -1.557 -1.797", "O -0.687 0.911 -1.242", "O -1.959 2.591 1.421", "O -2.701 -2.485 -0.557", "O 1.454 -1.961 -3.229", "H 1.582 2.253 2.665", "H 2.385 0.816 1.948", "H 0.834 0.630 2.815", "H -0.200 2.019 1.111", "H -1.914 0.568 1.038", "H -1.155 -0.621 1.889", "H 1.840 -0.492 -2.003", "H 2.691 0.160 -0.747", "H 1.748 -1.831 0.117", "H 0.404 -2.058 1.066", "H -1.971 -1.008 0.507", "H -1.042 0.323 -1.930", "H -2.304 3.221 0.769", "H -1.942 -2.200 -1.138", "H -2.161 2.986 2.284", "H 1.212 2.175 0.321", "H -3.502 -2.244 -1.045", "H 0.600 -1.928 -2.715", "H 1.887 -2.782 -2.953", "H 1.817 1.138 -1.746"], "intermediate 4": ["C 0.185 0.007 -2.823", "N 0.687 -0.094 -1.433", "Si -0.519 0.342 0.078", "N -1.791 0.535 1.570", "N -0.769 -1.597 0.334", "N -0.346 2.119 -0.160", "F -1.868 0.269 -0.953", "O 1.669 -2.887 -0.821", "O 2.518 -1.879 1.562", "O 0.812 0.192 1.179", "O -1.519 3.565 1.840", "H -0.239 1.004 -2.990", "H -0.596 -0.745 -2.983", "H 1.007 -0.163 -3.533", "H 1.105 -1.026 -1.316", "H -2.720 0.160 1.354", "H -1.924 1.527 1.811", "H -0.744 -1.866 1.322", "H -1.671 -1.908 -0.035", "H 0.617 2.456 -0.186", "H -0.795 2.456 -1.013", "H 1.478 0.549 -1.328", "H -0.046 -2.177 -0.122", "H 2.094 -2.667 0.046", "H 1.597 -3.853 -0.847", "H -1.472 0.073 2.426", "H 3.421 -1.529 1.584", "H 1.196 1.027 1.480", "H 1.932 -1.085 1.452", "H -1.068 3.108 1.059", "H -2.234 4.089 1.447"], "saddle 5": ["C 2.253 -1.260 -2.325", "N 0.865 -0.792 -2.408", "Si -0.958 0.077 -0.315", "N 0.632 1.010 0.237", "N -1.885 0.517 1.092", "N -0.103 -1.512 0.275", "F -2.070 -0.942 -1.054", "O -1.065 1.222 -1.551", "O 1.316 -0.528 2.640", "O -0.587 3.845 -0.819", "O -1.251 -0.733 3.523", "H 2.768 -1.317 -3.301", "H 2.281 -2.263 -1.870", "H 2.831 -0.585 -1.674", "H 0.827 0.133 -2.838", "H 0.985 0.720 1.163", "H 1.400 0.868 -0.427", "H 0.320 -1.403 -3.020", "H -1.757 1.472 1.430", "H -0.803 -2.204 0.564", "H 0.430 -1.924 -0.497", "H 0.471 2.025 0.267", "H 0.472 -0.658 3.142", "H -1.747 1.041 -2.214", "H -0.863 2.967 -1.163", "H 2.024 -0.900 3.185", "H 0.541 -1.380 1.074", "H -1.329 4.137 -0.268", "H -1.527 -0.346 2.643", "H -1.581 -1.644 3.512", "H -2.889 0.357 0.998"], "the products' complex": ["C 1.632 2.745 0.351", "N 2.057 1.426 0.832", "Si -0.882 -0.568 -1.211", "N 0.784 -0.901 -0.319", "N 0.007 0.886 -2.180", "N -1.719 -1.950 -0.097", "F -1.214 0.563 0.059", "O -0.428 -1.723 -2.394", "O -2.376 -0.209 -1.984", "O 0.417 -2.217 2.356", "O -0.694 0.284 2.734", "H 0.535 2.820 0.405", "H 1.922 2.863 -0.705", "H 2.061 3.589 0.919", "H -1.092 -1.838 -3.088", "H 1.254 -0.021 0.034", "H 1.447 -1.374 -0.939", "H -0.346 0.920 -3.140", "H -0.187 1.801 -1.763", "H -2.600 -2.243 -0.528", "H -1.151 -2.796 0.004", "H -2.910 0.456 -1.529", "H -0.929 0.461 1.799", "H 3.075 1.343 0.782", "H -1.947 -1.631 0.850", "H 0.028 -1.344 2.605", "H 1.815 1.316 1.819", "H 1.251 -2.266 2.846", "H 0.699 -1.496 0.521", "H 1.026 0.808 -2.251", "H -1.537 0.295 3.212"], "intermediate 5": ["C -1.220 2.890 -0.557", "N -0.442 1.901 0.232", "Si 0.717 0.630 -0.695", "N 1.034 -0.182 1.020", "N -0.834 -0.499 -0.952", "N 1.758 -0.801 -1.503", "F 0.393 1.282 -2.210", "O 2.098 1.604 -0.437", "O -1.694 -0.008 2.174", "O 0.965 -3.028 0.289", "O -1.386 -2.311 1.051", "H -1.789 3.538 0.124", "H -1.915 2.368 -1.225", "H -0.534 3.500 -1.156", "H -1.086 1.401 0.869", "H 1.852 0.241 1.468", "H 1.210 -1.200 0.957", "H -1.688 0.054 -1.069", "H -1.058 -1.214 -0.195", "H 1.575 -0.886 -2.508", "H 2.760 -0.608 -1.409", "H 0.239 -0.082 1.673", "H 1.367 -3.694 0.865", "H 0.178 2.423 0.860", "H 2.297 2.210 -1.163", "H -1.805 -0.061 3.133", "H -1.680 -0.967 1.826", "H 1.594 -1.732 -1.082", "H 0.008 -2.887 0.622", "H -0.758 -1.031 -1.825", "H -2.156 -2.850 0.821"], "intermediate 6": ["C -0.739 2.977 -1.097", "N -1.043 1.648 -0.514", "Si 0.374 0.361 -0.003", "N 0.719 1.397 1.640", "N 0.230 -0.467 -1.776", "N 1.897 -0.772 0.464", "F 1.513 1.407 -0.729", "O -0.715 -0.630 0.693", "O -2.569 0.481 2.112", "O 1.363 -3.179 -1.162", "O -0.862 -3.151 0.345", "H -0.212 2.845 -2.049", "H -1.669 3.536 -1.265", "H -0.096 3.539 -0.408", "H -3.415 0.246 1.705", "H 0.204 2.283 1.692", "H 1.706 1.650 1.752", "H 0.553 0.139 -2.536", "H 0.762 -1.344 -1.850", "H 1.890 -1.662 -0.064", "H 2.809 -0.334 0.302", "H 0.444 0.861 2.468", "H 1.923 -3.962 -1.063", "H -1.680 1.154 -1.147", "H 1.861 -1.042 1.451", "H -0.801 -2.131 0.510", "H -1.617 1.774 0.329", "H 0.560 -3.334 -0.593", "H -1.863 0.001 1.556", "H -0.739 -0.726 -1.982", "H -0.787 -3.562 1.219"], "saddle 6": ["C 0.154 0.677 -2.294", "N -0.686 0.376 -1.104", "Si 0.012 -0.522 0.486", "N 0.342 -2.102 -0.492", "N 0.683 -1.382 2.105", "N 1.527 0.341 0.355", "F -3.005 1.155 1.558", "O -0.484 1.363 2.060", "O -1.537 -0.878 0.958", "O 3.149 -1.460 -1.095", "O -2.314 2.700 -0.405", "H 0.866 1.476 -2.059", "H 0.706 -0.219 -2.605", "H -0.489 1.010 -3.120", "H -1.159 1.257 -0.815", "H -0.251 -2.198 -1.325", "H 1.325 -2.144 -0.824", "H 0.124 -2.199 2.370", "H 0.603 -0.719 2.883", "H -2.184 -0.140 1.150", "H 2.053 0.476 1.218", "H 0.174 -2.953 0.058", "H -0.119 2.210 1.765", "H -1.471 -0.209 -1.412", "H 2.704 -0.704 -0.629", "H -3.023 2.778 -1.060", "H 1.522 1.235 -0.132", "H 3.284 -1.152 -2.004", "H -2.696 2.153 0.337", "H -1.474 1.457 2.003", "H 1.664 -1.683 2.072"], "saddle 7": ["C -1.356 -2.728 -0.550", "N -1.516 -1.252 -0.534", "Si -0.005 0.025 -0.596", "N 1.121 -1.336 -1.474", "N 1.551 1.225 -0.625", "N 0.572 -0.592 1.086", "F -3.146 2.063 -0.651", "O -1.025 1.217 0.132", "O -0.421 0.470 -2.206", "O -0.075 2.701 2.138", "O 1.831 1.015 2.576", "H -2.326 -3.210 -0.371", "H -0.977 -3.051 -1.527", "H -0.653 -3.034 0.236", "H -2.128 -0.987 -1.312", "H 0.679 -1.647 -2.345", "H 2.034 -0.965 -1.758", "H 1.770 1.516 -1.583", "H 2.414 0.839 -0.226", "H -0.894 1.310 -2.273", "H -0.227 -0.804 1.691", "H 1.326 -2.182 -0.933", "H -2.252 1.702 -0.333", "H -2.046 -0.998 0.306", "H -0.630 2.743 2.931", "H 1.218 0.182 1.753", "H 1.129 -1.450 1.074", "H 0.715 2.100 2.381", "H 2.668 1.295 2.177", "H -0.713 1.749 0.917", "H 1.363 2.085 -0.100"], "saddle 8": ["C -0.771 2.606 1.056", "N -0.493 2.327 -0.375", "Si 0.397 0.678 -1.017", "N 0.937 0.188 0.779", "N -1.180 -0.287 -0.767", "N 1.166 -0.934 -1.787", "F -0.065 1.159 -2.578", "O 1.911 1.495 -1.097", "O -1.063 -0.911 2.685", "O 1.529 -3.094 0.159", "O -0.997 -2.442 0.515", "H -1.324 3.550 1.153", "H 0.173 2.690 1.607", "H -1.373 1.793 1.483", "H 0.078 3.095 -0.743", "H 1.518 0.920 1.197", "H 1.526 -0.652 0.773", "H -1.884 0.212 -0.217", "H -1.093 -1.409 -0.170", "H 0.532 -1.371 -2.463", "H 2.020 -0.703 -2.301", "H 0.179 -0.024 1.451", "H 1.985 -3.006 1.009", "H -1.376 2.396 -0.891", "H 2.093 1.892 -1.960", "H -1.151 -1.573 1.940", "H -1.917 -0.456 2.719", "H 1.420 -1.679 -1.112", "H 0.556 -2.936 0.358", "H -1.632 -0.466 -1.668", "H -1.702 -3.055 0.262"], "saddle 9": ["C -0.999 2.993 -0.544", "N -0.870 1.580 -0.990", "Si 0.438 0.334 -0.198", "N 0.603 1.447 1.391", "N 0.379 -0.679 -1.856", "N 1.878 -0.802 0.463", "F 1.641 1.301 -0.909", "O -0.755 -0.578 0.514", "O -2.329 0.753 2.193", "O 1.253 -3.292 -0.968", "O -0.910 -3.023 0.365", "H -0.016 3.478 -0.583", "H -1.691 3.526 -1.208", "H -1.392 3.027 0.478", "H -2.350 0.292 3.044", "H 1.018 2.367 1.217", "H 1.187 1.011 2.111", "H -0.576 -0.780 -2.215", "H 0.939 -0.262 -2.607", "H 1.960 -1.690 -0.055", "H 2.797 -0.350 0.420", "H -0.311 1.593 1.842", "H 1.221 -4.028 -1.595", "H -0.684 1.609 -1.998", "H 1.724 -1.077 1.438", "H -0.812 -1.686 0.458", "H -1.788 1.129 -0.904", "H 0.375 -3.310 -0.428", "H -1.802 0.159 1.588", "H 0.723 -1.652 -1.726", "H -0.852 -3.390 1.259"]}, "run_times": ["search by a learned potential (OrbMol-v2) plus a model of solvation (31 atoms): 1,092 s on 32 vCPUs (AMD EPYC).", "convergence of saddles, with the descents to their ends, by B3LYP-D4 in C-PCM water, in PySCF, 18 runs (31 atoms): 303 to 1,473 s each on 8 vCPUs (AMD EPYC, Intel Xeon).", "relaxation of the lowest candidates by B3LYP-D4 in C-PCM water, in PySCF, 9 runs (31 atoms): 223 to 1,029 s each on 8 vCPUs (AMD EPYC, Intel Xeon).", "vibrations by B3LYP-D4 in C-PCM water, in PySCF, 18 runs (16 to 31 atoms): 132 to 1,608 s each on 16 vCPUs (AMD EPYC, Intel Xeon).", "def2-TZVPD single points in PySCF, in four functionals in SMD water, and in ωB97M-V also in C-PCM and a vacuum, 27 runs (2 to 31 atoms): 11 to 1,622 s each on 4 vCPUs (AMD EPYC, Intel Xeon).", "search by a learned potential (OrbMol-v2) plus a model of solvation, 4 runs (11 to 16 atoms): 122 to 392 s each on 16 vCPUs (AMD EPYC, Intel Xeon).", "relaxation of the lowest candidates by B3LYP-D4 in C-PCM water, in PySCF, 9 runs (2 to 16 atoms): 12 to 165 s each on 4 vCPUs (AMD EPYC, Intel Xeon).", "vibrations by B3LYP-D4 in C-PCM water, in PySCF, 4 runs (2 to 15 atoms): 7 to 311 s each on 4 vCPUs (AMD EPYC).", "search by a learned potential (OrbMol-v2) plus a model of solvation, 2 runs (2 to 7 atoms): 11 to 16 s each on 4 vCPUs (AMD EPYC)."]}